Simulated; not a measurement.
{"formula": "Rb3BaCe2S6", "space_group": "C2/m", "property": "magnetic ground state among collinear orders", "method": {"name": "r²SCAN+rVV10", "program": "dft", "known_error": "On compounds of Ce, Yb and the actinides in our tests, it told rightly whether a magnet has a net moment or is an antiferromagnet in 29 of 41, and gave moments to 30 of 43 that have no magnetic order. Its competing phases and elements may have used any of our builds. Put on one zero, their energies agreed within 0.13 meV per atom in nine of ten, but about one magnetic run in fifty ended in another state."}, "notes": ["The moments are spins alone, and a site's is that within a sphere whose radius is about 0.4 of its atom's shortest bond.", "r²SCAN leaves the 4f electron of trivalent Ce at the Fermi level, which can make an insulator a metal. A partly filled 4f shell has several states in r²SCAN, and a calculation can end in one that is up to 0.1 eV per atom above the lowest.", "r²SCAN+rVV10 can give a metal moments that are too large, or that the real one lacks, and can choose the wrong order.", "The moment on Ce is the spin alone, without the orbital moment, which opposes the spin and is usually larger."], "caution": "Some of these results are doubtful; see the notes after them.", "values": {"magnetic_order": "antiferromagnetic", "kind_of_order_is_decided_in_this_method": false, "net_moment_μB_per_formula_unit": 0.0, "site_moments_μB": {"Ce": [0.56, -0.56]}, "list_of_orders": [{"order": "the ground state's order (spins opposed in none of the Ce–Ce pairs at 4.29 Å, all at 4.32 Å and all at 7.97 Å)", "energy_meV_per_magnetic_atom": -62}, {"order": "spins opposed in none of the Ce–Ce pairs at 4.29 Å, all at 4.32 Å and none at 7.97 Å", "energy_meV_per_magnetic_atom": -62}, {"order": "spins opposed in half of the Ce–Ce pairs at 4.29 Å, none at 4.32 Å and half at 7.97 Å", "energy_meV_per_magnetic_atom": -62}, {"order": "spins opposed in half of the Ce–Ce pairs at 4.29 Å, all at 4.32 Å and none at 7.97 Å", "energy_meV_per_magnetic_atom": -62}, {"order": "spins opposed in all of the Ce–Ce pairs at 4.29 Å, none at 4.32 Å and none at 7.97 Å", "energy_meV_per_magnetic_atom": -62}, {"order": "parallel spins", "energy_meV_per_magnetic_atom": 0}]}, "structure": {"cell": {"a": 7.453, "b": 12.905, "c": 7.986, "beta": 108.26}, "sites": [["Rb", "2a", 0, 0, 0], ["Rb", "4g", 0, 0.3406, 0], ["Ba", "2d", 0, 0.5, 0.5], ["Ce", "4h", 0, 0.1675, 0.5], ["S", "4i", 0.2024, 0, 0.6986], ["S", "8j", 0.2496, 0.3175, 0.7009]], "relaxed_in": "r²SCAN+rVV10", "starting_structure": "a calculated one from the Alexandria database"}, "ground_state": {"method": "r²SCAN+rVV10", "program": "dft", "energy_above_hull_meV_per_atom": 0}, "notes_on_the_results": {"notes": ["By their coarse meshes of k-points, the list's energies can be several meV off.", "The magnetic order is undecided, since the states that were compared may fill their orbitals differently. The values are for the one that ends lowest. Spins are parallel out to 4.29 Å, and opposed in all of the Ce–Ce pairs at 4.32 Å.", "This is the lowest state found from 13 collinear starts. The list's distances and energies, per Ce, are from rougher runs with fewer k-points, on the structure relaxed from parallel spins. With the full k-points, and relaxed only where that promised a gain, this state lies 62 meV per Ce below parallel spins. Relaxing this order promised next to no gain, so its structure is the one to which the parallel start relaxed. The list leaves out further states, from −62 up.", "In our runs on such 4f spins, the parallel order and the best opposed one mostly lie within a few meV, so a difference this large probably comes from another filling of the 4f orbitals. So the order is in doubt.", "The ground state's Fermi level lies less than 0.1 eV above a gap of about 1.3 eV, with 2 electrons between them for every 24 atoms, and less than 0.1 eV below a gap of about 0.6 eV, with 2 holes between them for every 24 atoms."]}}